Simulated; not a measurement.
{"formula": "La2(CN2)3", "space_group": "C2/m", "property": "electric field gradients and quadrupole couplings", "method": {"name": "r²SCAN", "program": "dft", "known_error": "In our tests on 74 crystals, 83 quadrupole couplings of various elements lay typically 10% from the measured ones, and within 25% four times in five, though small ones can be far off."}, "notes": ["The gradients are for atoms at rest. Vzz is the tensor's principal value of largest size. A coupling is the size of eQVzz/h, for the isotope's tabulated quadrupole moment Q (Stone, IAEA, INDC(NDS)-0833, 2021). A site's number counts its element's sites in the structure's order.", "The remaining notes are on the crystal's structure and ground state.", "The gap in r²SCAN is typically 20 to 30% too narrow, by our tests."], "caution": "Some of these results are doubtful; see the notes after them.", "structure": {"cell": {"a": 15.159, "b": 4.085, "c": 5.368, "beta": 96.68}, "sites": [["La", "4i", 0.1352, 0, 0.5746], ["C", "2a", 0, 0, 0], ["C", "4i", 0.328, 0, 0.9052], ["N", "4i", 0.0103, 0, 0.2297], ["N", "4i", 0.3114, 0, 0.6735], ["N", "4i", 0.3415, 0, 0.1324]], "relaxed_in": "r²SCAN", "starting_structure": "a calculated one, made by putting other elements into a structure from the Materials Project or the Crystallography Open Database and relaxing it with the learned potential PET-OMat"}, "values": {"sites": {"La": {"Vzz_1e21_V_per_m2": -4.34, "asymmetry": 0.96, "isotope": "139La", "quadrupole_coupling_size_MHz": 21.6, "highest_NQR_line_MHz": 4.18}, "C1": {"Vzz_1e21_V_per_m2": -4.06, "asymmetry": 0.21}, "C2": {"Vzz_1e21_V_per_m2": -4.06, "asymmetry": 0.15}, "N1": {"Vzz_1e21_V_per_m2": 1.15, "asymmetry": 0.94, "Vzz_axis": "towards a neighbouring C", "isotope": "14N", "quadrupole_coupling_size_MHz": 0.571, "highest_NQR_line_MHz": 0.562}, "N2": {"Vzz_1e21_V_per_m2": 1.88, "asymmetry": 0.5, "Vzz_axis": "towards a neighbouring C", "isotope": "14N", "quadrupole_coupling_size_MHz": 0.929, "highest_NQR_line_MHz": 0.813}, "N3": {"Vzz_1e21_V_per_m2": 0.56, "asymmetry": 0.83, "Vzz_axis": "along c (towards a neighbouring C)", "isotope": "14N", "quadrupole_coupling_size_MHz": 0.277, "highest_NQR_line_MHz": 0.265}}}, "ground_state": {"method": "r²SCAN", "program": "dft", "energy_above_hull_meV_per_atom": 0, "magnetic_order": "none"}, "notes_on_the_results": {"notes": ["By Löwdin's projections, N1's p orbital along the axis of Vzz holds 1.33 electrons, and the two across it 1.39 each on average; N2's p orbital along the axis of Vzz holds 1.31 electrons, and the two across it 1.41 each on average; N3's p orbital along the axis of Vzz holds 1.34 electrons, and the two across it 1.37 each on average. These counts move charge from anions to cations, so they compare only between sites with like neighbours, and to about 0.03 electron. In our tests an imbalance of under 0.2 electron followed the gradient poorly.", "Where the asymmetry is near 1, Vzz's sign and axis say little.", "The remaining notes are on the crystal's structure and ground state.", "Learned potentials relaxed some other structures of this formula and put them higher, and DFT didn't calculate them, so one may still be lower."]}, "run_times": {"this_property": ["r²SCAN single point with electric field gradients (11 atoms, 240 k-points): 11 s on 4 vCPUs (AMD EPYC).", "r²SCAN single point (11 atoms, 240 k-points): 26 s on 4 vCPUs (AMD EPYC).", "Together these used 2.5 vCPU-minutes."]}}